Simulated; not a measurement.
{"property": "core-level binding energies and their shifts (XPS)", "surface": "bare Pt(111)", "species": "What this step leaves on the surface.", "step": "Dissociative adsorption, on bare Pt(111): Pt(MeCp)Me₃ dissociates at a C–H bond of the ring's methyl", "equation": "Pt(MeCp)Me₃ → C₉H₁₅Pt* + H*", "notation": "A star marks what is bound to the surface. MeCp is methylcyclopentadienyl and Me is methyl.", "molecules": ["Pt(MeCp)Me₃, trimethyl(methylcyclopentadienyl)platinum"], "structure_from": "r²SCAN+rVV10 in our DFT code relaxed it, after a search with a learned potential. In that functional the step's energy is -1.91 eV, where a negative one is downhill. That doesn't show that the step occurs, and the product may have lower forms.", "series": ["Core levels after a step on several surfaces: Pt(MeCp)Me₃ dissociates at a C–H bond of the ring's methyl, changing the surface"], "slab": "The slab was cut from the bulk crystal, with 4 atomic layers. The lowest 2 are held at the bulk's places. Here its cell has 65 Pt, 9 C and 16 H in all, on 1.07 nm², which makes 0.94 of the added species per nm².", "definition": "A binding energy is the energy that takes one electron out of that atom's core shell, with the other electrons relaxed and the nuclei held, as in the main line of an X-ray photoelectron spectrum (XPS). It counts from the Fermi level. For a shift from a gas, the clean face's work function is added. A shift is this line less the other, so that a positive one is a higher binding energy. Its initial-state part is the change in the depth of the shell's Kohn–Sham level without a hole, and its final-state part is the rest, which is negative where the hole is better screened. Satellites, multiplets and vibrations are left out.", "method": "Plane-wave PAW DFT in VASP 6.6.1, in r²SCAN, RPBE and PBEsol, all on that one structure, with a cutoff of 450 eV, real-space projectors, Gaussian smearing of 0.15 eV, a Γ-centred 3×3 mesh, and the Coulomb kernel cut off across the vacuum. The PAW files are Pt, C and H. Each energy is the difference of two self-consistent total energies, with and without the hole (ΔSCF). The hole is spherical and has no spin, and the rest of the core is frozen. The runs have no spin. The electron goes to the Fermi level. Our own classical correction, for a charge and its mirror image with the calculated dipole, takes out the repulsion of the hole's periodic images. Charges are Bader's, from critic2, and count the hole's own. They're only a rough guide to a shift, since a hole makes its atom's basin swell, and the border between two atoms of one element moves easily. So a species' gain of Bader electrons overstates what the hole draws from the slab, most of all where its atom is bonded to the surface. A bond here is a distance within about 0.4 Å of the sum of two covalent radii.", "scale": "The calculation gives only differences, so each functional is made to match one measured line of each element, which no shift depends on: Pt 4f7/2 at 71.07 eV from the Fermi level in platinum (as given by NIST Technical Note 1289); C 1s at 290.84 eV in CH4 gas (as given by Wang and Chong, 2025).", "known_errors": "Our lab check was on faces of metals, clean and with atoms or small molecules. r²SCAN missed 19 measured shifts of the substrate's own top atoms by 0.07 eV on average, or 20% of their mean size (RPBE by 0.06 eV and PBEsol by 0.06 eV), and by 0.1 at most, and had the right sign in 15 of the 15 of 0.2 eV or more. It missed 34 binding energies by 0.20 eV on average, or 0.05% (RPBE by 0.26 eV and PBEsol by 0.27 eV), and by 0.7 at most. In a change of those from one species or surface to another it missed by 0.29 eV, or 23% of the changes' mean size. That met our own marks. It had no case like this one, with such a species on this sort of substrate, so these values' errors may be larger. A transition metal's own line in a compound is less sure: r²SCAN missed 6 measured shifts of Ti, Cr, Fe and Co between gases by 0.45 eV on average, or 18% (HSE06 by 0.30 eV). On the molecules by which we chose the PAW files, r²SCAN's shifts differed on average from those of all-electron PySCF, whose whole core relaxes, by 0.03 eV for Pt (2%; 3 molecules; 0.05 eV in the final-state part alone) and 0.05 eV for C (1%; 10 molecules; 0.03 eV in the final-state part alone). In tests on Al, Cu or Ru, a line moved by 0.02 eV on average and 0.07 at most with the holes twice as far apart, at the same coverage (6 holes, in PBEsol); by 0.01 eV on average and 0.02 at most with a finer k-mesh (6 holes, in PBEsol); by 0.04 eV on average and 0.14 at most with a cutoff of 600 eV and exact projectors (6 holes, in r²SCAN). At the top of a tall species the holes' distance moved one by 0.11 eV. No thicker slab of a metal was tested. No shift of a surface species from a free molecule was checked against measurements, and such a one also has the error of the face's vacuum level. The lines are for this coverage, and include the field of the species in the other cells. In three PBEsol tests outside metals, a quarter of the coverage moved a line by 0.14 to 0.37 eV, or 14 to 27% of the species' change to the vacuum level. A line also depends on its structure: bonds 0.02 Å shorter moved one molecule's Hf 4f by 0.22 eV.", "doubts_on_the_structure": ["The program warned of the electronic state or energy of the lowest product (unconfirmed nonmagnetic state)."], "substrate": {"about": "Its own lines are of a hole in a supercell of 64 atoms of the bulk crystal, at the slab's calculated lattice. The scales' crystals have lattices of their own, so even a pure metal's line can differ a little from the one that sets its scale.", "binding_energy_eV": {"Pt 4f7/2": {"r²SCAN": 71.06, "RPBE": 71.06, "PBEsol": 71.06}}, "clean_face's_work_function_eV": {"r²SCAN": 5.79, "RPBE": 5.53, "PBEsol": 5.84}, "work_function_with_the_species_in_r²SCAN_eV": 4.01}, "lines": [{"line": "Pt 4f7/2", "atom": "Pt1", "which_is": "Pt in C9H15Pt, bonded to 8 C", "atoms_like_it_with_itself": 1, "bond_lengths_ang": {"C": "2.05 to 2.49"}, "height_over_the_clean_face's_outermost_heavy_atom_ang": 4.5, "doubt": "The hole draws much of an electron from the slab, although it lies over 4 Å above the surface. That state may be weak in a spectrum, whose main line would then lie higher.", "binding_energy_eV": {"r²SCAN": 73.08, "RPBE": 72.84, "PBEsol": 72.73}, "shifts": [{"from": "the substrate's own line", "eV": {"r²SCAN": 2.02, "RPBE": 1.78, "PBEsol": 1.67}, "initial-state_part_in_r²SCAN_eV": 0.99, "final-state_part_in_r²SCAN_eV": 1.03}, {"from": "free Pt(MeCp)Me3's Pt bonded to 8 C", "eV": {"r²SCAN": -0.13, "RPBE": -0.35, "PBEsol": -0.14}, "initial-state_part_in_r²SCAN_eV": 2.34, "final-state_part_in_r²SCAN_eV": -2.47}], "in_r²SCAN": {"bader_charge_without_and_with_the_hole_e": [0.47, 0.42], "species'_gain_of_bader_electrons_with_the_hole": 0.9, "correction_for_the_hole's_images_already_included_eV": -0.01}}, {"line": "C 1s", "atom": "C2", "which_is": "C in C9H15Pt, bonded to 2 H and C, and to Pt of the surface", "atoms_like_it_with_itself": 1, "bond_lengths_ang": {"H": [1.09, 1.09], "C": [1.45], "surface Pt": [2.09]}, "height_over_the_clean_face's_outermost_heavy_atom_ang": 2.2, "binding_energy_eV": {"r²SCAN": 283.87, "RPBE": 283.89, "PBEsol": 283.92}, "shifts": [{"from": "free Pt(MeCp)Me3's C bonded to 3 H and C", "eV": {"r²SCAN": -1.15, "RPBE": -1.31, "PBEsol": -1.04}, "initial-state_part_in_r²SCAN_eV": 2.03, "final-state_part_in_r²SCAN_eV": -3.18}], "in_r²SCAN": {"bader_charge_without_and_with_the_hole_e": [-0.01, -1.07], "species'_gain_of_bader_electrons_with_the_hole": 0.84, "correction_for_the_hole's_images_already_included_eV": 0.0}}, {"line": "C 1s", "atom": "C3", "which_is": "C in C9H15Pt, bonded to H, 2 C and Pt, and to Pt of the surface", "atoms_like_it_with_itself": 2, "bond_lengths_ang": {"H": [1.09], "C": [1.46, 1.46], "Pt": [2.49], "surface Pt": [2.3]}, "height_over_the_clean_face's_outermost_heavy_atom_ang": 2.3, "binding_energy_eV": {"r²SCAN": 284.47, "RPBE": 284.48, "PBEsol": 284.55}, "shifts": [{"from": "free Pt(MeCp)Me3's C bonded to H, 2 C and Pt (the mean of 2 such atoms, at 289.99 eV in r²SCAN)", "eV": {"r²SCAN": 0.27, "RPBE": 0.09, "PBEsol": 0.27}, "initial-state_part_in_r²SCAN_eV": 2.48, "final-state_part_in_r²SCAN_eV": -2.21}], "in_r²SCAN": {"bader_charge_without_and_with_the_hole_e": [-0.12, -1.18], "species'_gain_of_bader_electrons_with_the_hole": 0.77, "correction_for_the_hole's_images_already_included_eV": -0.01}}, {"line": "C 1s", "atom": "C4", "which_is": "C in C9H15Pt, bonded to 3 C and Pt", "atoms_like_it_with_itself": 1, "bond_lengths_ang": {"C": [1.45, 1.46, 1.46], "Pt": [2.42]}, "height_over_the_clean_face's_outermost_heavy_atom_ang": 2.3, "binding_energy_eV": {"r²SCAN": 284.6, "RPBE": 284.6, "PBEsol": 284.72}, "shifts": [{"from": "free Pt(MeCp)Me3's C bonded to 3 C and Pt", "eV": {"r²SCAN": -0.15, "RPBE": -0.32, "PBEsol": -0.12}, "initial-state_part_in_r²SCAN_eV": 2.5, "final-state_part_in_r²SCAN_eV": -2.65}], "in_r²SCAN": {"bader_charge_without_and_with_the_hole_e": [-0.11, -1.18], "species'_gain_of_bader_electrons_with_the_hole": 0.79, "correction_for_the_hole's_images_already_included_eV": 0.0}}, {"line": "C 1s", "atom": "C5", "which_is": "C in C9H15Pt, bonded to H, 2 C and Pt", "atoms_like_it_with_itself": 2, "bond_lengths_ang": {"H": [1.08], "C": [1.41, 1.46], "Pt": [2.31]}, "height_over_the_clean_face's_outermost_heavy_atom_ang": 2.7, "binding_energy_eV": {"r²SCAN": 284.41, "RPBE": 284.4, "PBEsol": 284.47}, "shifts": [{"from": "free Pt(MeCp)Me3's C bonded to H, 2 C and Pt (the mean of 2 such atoms, at 290.23 eV in r²SCAN, which lie from 290.20 to 290.27)", "eV": {"r²SCAN": -0.04, "RPBE": -0.23, "PBEsol": -0.05}, "initial-state_part_in_r²SCAN_eV": 2.29, "final-state_part_in_r²SCAN_eV": -2.33}], "in_r²SCAN": {"bader_charge_without_and_with_the_hole_e": [-0.14, -1.22], "species'_gain_of_bader_electrons_with_the_hole": 0.74, "correction_for_the_hole's_images_already_included_eV": -0.01}}, {"line": "C 1s", "atom": "C6", "which_is": "C in C9H15Pt, bonded to 3 H and Pt", "atoms_like_it_with_itself": 1, "bond_lengths_ang": {"H": [1.09, 1.09, 1.09], "Pt": [2.05]}, "height_over_the_clean_face's_outermost_heavy_atom_ang": 5.7, "doubt": "The hole draws much of an electron from the slab, although it lies over 4 Å above the surface. That state may be weak in a spectrum, whose main line would then lie higher.", "binding_energy_eV": {"r²SCAN": 283.84, "RPBE": 283.86, "PBEsol": 283.86}, "shifts": [{"from": "free Pt(MeCp)Me3's C bonded to 3 H and Pt", "eV": {"r²SCAN": 0.34, "RPBE": 0.14, "PBEsol": 0.32}, "initial-state_part_in_r²SCAN_eV": 2.19, "final-state_part_in_r²SCAN_eV": -1.85}], "in_r²SCAN": {"bader_charge_without_and_with_the_hole_e": [-0.12, -1.06], "species'_gain_of_bader_electrons_with_the_hole": 0.79, "correction_for_the_hole's_images_already_included_eV": -0.08}}, {"line": "C 1s", "atom": "C7", "which_is": "C in C9H15Pt, bonded to 3 H and Pt", "atoms_like_it_with_itself": 2, "bond_lengths_ang": {"H": [1.09, 1.09, 1.09], "Pt": [2.05]}, "height_over_the_clean_face's_outermost_heavy_atom_ang": 5.8, "doubt": "The hole draws much of an electron from the slab, although it lies over 4 Å above the surface. That state may be weak in a spectrum, whose main line would then lie higher.", "binding_energy_eV": {"r²SCAN": 283.9, "RPBE": 283.92, "PBEsol": 283.92}, "shifts": [{"from": "free Pt(MeCp)Me3's C bonded to 3 H and Pt", "eV": {"r²SCAN": 0.41, "RPBE": 0.19, "PBEsol": 0.38}, "initial-state_part_in_r²SCAN_eV": 2.61, "final-state_part_in_r²SCAN_eV": -2.2}], "in_r²SCAN": {"bader_charge_without_and_with_the_hole_e": [-0.08, -1.05], "species'_gain_of_bader_electrons_with_the_hole": 0.84, "correction_for_the_hole's_images_already_included_eV": -0.06}}, {"line": "Pt 4f7/2", "atom": "Pt8", "which_is": "surface Pt bonded to 9 Pt, and to C of the species", "atoms_like_it_with_itself": 3, "bond_lengths_ang": {"Pt": "2.74 to 2.90", "species C": [2.3]}, "height_over_the_clean_face's_outermost_heavy_atom_ang": 0.1, "binding_energy_eV": {"r²SCAN": 71.08, "RPBE": 71.04, "PBEsol": 71.04}, "shifts": [{"from": "the substrate's own line", "eV": {"r²SCAN": 0.02, "RPBE": -0.02, "PBEsol": -0.02}, "initial-state_part_in_r²SCAN_eV": -0.14, "final-state_part_in_r²SCAN_eV": 0.16}], "in_r²SCAN": {"bader_charge_without_and_with_the_hole_e": [0.01, 0.06], "range_of_the_like_atoms'_initial-state_shifts_from_this_one_eV": [0.0, 0.18], "correction_for_the_hole's_images_already_included_eV": 0.0}}, {"line": "Pt 4f7/2", "atom": "Pt9", "which_is": "surface Pt bonded to H and 9 Pt", "atoms_like_it_with_itself": 3, "bond_lengths_ang": {"H": [1.86], "Pt": "2.74 to 2.86"}, "height_over_the_clean_face's_outermost_heavy_atom_ang": 0.0, "binding_energy_eV": {"r²SCAN": 70.9, "RPBE": 70.87, "PBEsol": 70.86}, "shifts": [{"from": "the substrate's own line", "eV": {"r²SCAN": -0.16, "RPBE": -0.2, "PBEsol": -0.2}, "initial-state_part_in_r²SCAN_eV": -0.38, "final-state_part_in_r²SCAN_eV": 0.22}], "in_r²SCAN": {"bader_charge_without_and_with_the_hole_e": [-0.04, 0.02], "correction_for_the_hole's_images_already_included_eV": 0.0}}], "agreement_of_the_functionals": {"shifts_whose_sign_they_agree_on": 7, "shifts_whose_sign_they_disagree_on": 0, "other_shifts_within_0.1_eV_of_zero_in_one_or_more": 3, "their_mean_span": "0.19 eV, or 41% of the shifts' mean size"}, "clean_face's_top_atoms'_binding_energies_in_r²SCAN_eV": ["Pt bonded to 9 Pt, 0.0 Å deep: 70.72", "Pt bonded to 12 Pt, 2.3 Å deep: 71.01"], "structure": {"about": "In Å, with z along the outward normal. The atoms with lines are numbered, and the rest of the species and the slab's nearest atoms follow.", "cell_ang": [[11.102, 0.0, 0.0], [-5.551, 9.615, 0.0], [0.0, 0.0, 24.0]], "atoms": ["Pt1 0.00 0.00 0.00", "C2 -0.01 -2.48 -2.34", "C3 -1.19 -0.18 -2.18", "C4 -0.01 -1.04 -2.19", "C5 0.69 1.17 -1.87", "C6 0.02 -1.70 1.14", "C7 1.40 0.77 1.27", "Pt8 -1.46 -0.24 -4.46", "Pt9 -1.44 -5.05 -4.48", "C 1.16 -0.18 -2.19", "C -0.72 1.17 -1.87", "H 2.16 -0.53 -1.95", "H -0.91 -2.97 -1.97", "H 0.90 -2.97 -1.97", "H -2.18 -0.54 -1.95", "H -1.35 2.03 -1.74", "H 1.33 2.03 -1.75", "H -0.82 -2.33 0.82", "H -0.07 -1.50 2.21", "H 0.96 -2.23 0.95", "C -1.40 0.73 1.30", "H -1.49 1.80 1.13", "H -1.11 0.54 2.33", "H -2.34 0.23 1.07", "H 1.27 1.85 1.33", "H 1.32 0.33 2.27", "H 2.38 0.54 0.84", "H -0.01 -5.87 -3.63", "Pt -0.01 -2.67 -4.41", "Pt 1.44 -0.24 -4.46", "Pt -4.18 -5.05 -4.52", "Pt -4.20 -0.26 -4.52", "Pt -2.78 2.16 -4.54", "Pt -2.83 -2.67 -4.53", "Pt -2.78 -7.45 -4.54", "Pt -2.77 -4.27 -6.81", "Pt -2.78 0.54 -6.80", "Pt -1.39 -1.86 -6.76", "Pt -0.01 -4.25 -6.77", "Pt -1.39 -6.66 -6.80", "Pt -0.01 2.19 -4.56", "Pt -0.01 0.53 -6.78", "Pt -0.01 -7.51 -4.47", "Pt 1.42 -5.05 -4.48", "Pt 2.81 -2.67 -4.53", "Pt -6.92 -0.26 -4.52"]}, "run_times": ["the ground state of a slab in VASP, in PBEsol and then RPBE and then r²SCAN (90 atoms): 1,788 s on 16 vCPUs (Intel Xeon).", "a core hole of a slab in VASP, in PBEsol and then RPBE and then r²SCAN, 9 runs (90 atoms): 1,527 to 3,357 s each on 16 vCPUs (AMD EPYC, Intel Xeon)."]}